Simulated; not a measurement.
{"formula": "Hg2(AsO4)F", "space_group": "C2/c", "property": "self-trapping of a carrier as a small polaron", "of": {"carrier": "hole"}, "method": {"name": "r²SCAN supercell at one k-point, searched from several distortions in PBEsol, with the carrier's self-interaction avoided by taking its energy from an orbital of the distorted, neutral cell and its forces from a run with a twentieth of it, and corrected for the cell's size", "program": "VASP 6.6.1, with our DFT code for the permittivities, and pydefect 0.10.1 for the correction", "known_error": "In 34 cases in oxides and halides, of which only three were free holes, it agreed with measurement on whether a carrier traps itself."}, "notes": ["The remaining notes are on the crystal's structure and ground state.", "The gap in r²SCAN is typically 20 to 30% too narrow, by our tests."], "caution": "Some of these results are doubtful; see the notes after them.", "values": {"trapping_energy_eV": null}, "structure": {"cell": {"a": 14.915, "b": 6.748, "c": 11.815, "beta": 124.04}, "sites": [["Hg", "8f", 0.0527, 0.2473, 0.4868], ["Hg", "8f", 0.1518, 0.3871, 0.8414], ["As", "8f", 0.1777, 0.1076, 0.3053], ["O", "8f", 0.0852, 0.0593, 0.1381], ["O", "8f", 0.1358, 0.2995, 0.3575], ["O", "8f", 0.1878, 0.0847, 0.904], ["O", "8f", 0.2034, 0.3414, 0.6752], ["F", "8f", 0.0124, 0.4147, 0.8913]], "relaxed_in": "r²SCAN", "starting_structure": "a guess, made by putting other elements into another crystal's structure, and relaxing or resizing it with learned potentials"}, "ground_state": {"method": "r²SCAN", "program": "our DFT code", "energy_above_hull_meV_per_atom": 0, "magnetic_order": "none"}, "notes_on_the_results": {"notes": ["The supercell has 96 atoms, and its images lie 11.8 Å apart. In that cell, at one mean-value k-point, away from Γ, VASP relaxed six starting distortions with PBEsol, and then with r²SCAN the lowest that stayed localised. In r²SCAN, at that k-point, the undistorted cell's highest filled orbital is 57% on O, 33% on Hg and 10% on F, counting only what lies within spheres about the atoms. The hole's level is the energy of the highest filled orbital of the distorted, neutral cell.", "The numbers below aren't settled, and the hole may not be trapped at all, since it is spread over many atoms, and bound only by the correction for the cell's size.", "The hole traps itself, and gains 0.26 eV over a free one at the valence-band top. Its level lies 0.78 eV above that edge, and the distortion costs 0.52 eV of that.", "24% of its orbital is on one Hg, with 29% in all on three O nearby. The Hg's 3 bonds to O, of 2.16 to 2.45 Å, shorten by between 0.03 and 0.13 Å.", "These energies already include pydefect's correction for the cell's small size, mostly for the ions' polarisation beyond it. It lowers the hole's energy by 0.29 eV and deepens its level by 0.55 eV, but those parts depend on the supercell, and only the totals belong to the crystal. The correction uses a high-frequency permittivity of 3.7 to 4.1 by axis, and a static permittivity of 10.7 to 15.9 by axis.", "Starting from a distortion around F didn't leave the hole there in PBEsol. A lower state may have been missed, since the starting structures covered two of the four sites of O and one of the two sites of Hg. Spin–orbit coupling is left out, which on Hg could change the trapping energy by a tenth of an eV or more. The hole lies partly in Hg's 5d levels, which r²SCAN puts too high, so it may truly sit elsewhere, with another energy.", "Hopping barrier: not settled, since at a hop's midpoint the carrier spreads too far for this cell to show whether it is still bound."]}, "run_times": {"this_property": ["Our DFT code, r²SCAN single point (32 atoms, 24 k-points): 27 s on 4 vCPUs (Intel Xeon).", "Our DFT code, r²SCAN single point (32 atoms, 72 k-points): 18 s on 16 vCPUs (Intel Xeon).", "Our DFT code, r²SCAN DFPT Γ-point phonons, permittivity and Born charges with their ground state (32 atoms, 60 k-points, further k-points of its own for the field's response): 14 min on 16 vCPUs (Intel Xeon).", "pydefect, finite-size charge corrections, 4 runs: 2 to 4 s each on 4 vCPUs, summing to 12 s."]}}